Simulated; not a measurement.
{"formula": "Lu2Te4O11", "space_group": "C2/c", "property": "Bader charges", "method": {"name": "r²SCAN, with Bader's analysis of the density", "program": "our DFT code", "known_error": "In our tests on over 100 crystals, our DFT code's and VASP's mean charges of an element differed by 0.01 e in the median, and by about 0.3 e at most, in perchlorates, where our DFT code's match a calculation with all the electrons."}, "notes": ["A Bader charge is not an oxidation state: in a salt it's usually smaller, and in an alloy it also counts how the atoms share the space.", "Our own script averages the atoms' charges, and gives any maximum of the density on a bond between two like atoms of a non-metal or metalloid to those atoms.", "The values leave out spin–orbit coupling.", "The remaining notes are on the crystal's structure and ground state.", "The gap in r²SCAN is typically 20 to 30% too narrow, by our tests."], "structure": {"cell": {"a": 12.286, "b": 5.072, "c": 16.015, "beta": 105.7}, "sites": [["Lu", "8f", 0.119, 0.2495, 0.0362], ["Te", "8f", 0.1219, 0.219, 0.6974], ["Te", "8f", 0.1275, 0.219, 0.375], ["O", "4e", 0, 0.6515, 0.25], ["O", "8f", 0.0237, 0.0765, 0.5938], ["O", "8f", 0.0698, 0.3953, 0.4563], ["O", "8f", 0.1467, 0.4417, 0.1653], ["O", "8f", 0.2077, 0.0478, 0.9477], ["O", "8f", 0.2462, 0.0619, 0.6256]], "relaxed_in": "r²SCAN", "starting_structure": "a measured one from the Crystallography Open Database"}, "values": {"mean_charges_e": {"Lu": 2.3, "Te": 2.36, "O": -1.28}, "mean_basin_volumes_Å3": {"Lu": 11.5, "Te": 17.2, "O": 13.5}}, "ground_state": {"method": "r²SCAN", "program": "our DFT code", "energy_above_hull_meV_per_atom": 0, "magnetic_order": "none"}, "run_times": {"this_property": ["Our DFT code, r²SCAN single point with Bader charges (34 atoms, 108 k-points): 42 s on 16 vCPUs (AMD EPYC)."]}}